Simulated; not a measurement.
{"formula": "Ti2Ru3As2", "space_group": "R3m", "property": "Seebeck coefficient against doping and temperature", "of": {"carriers": "electrons"}, "method": {"name": "Boltzmann equation at a constant relaxation time, on r²SCAN's bands with spin–orbit coupling", "program": "The DFT code and BoltzTraP2 26.3.1", "known_error": "In our tests on 18 doped crystals with gaps under 1 eV in r²SCAN, it missed 76 measured coefficients by 24 μV/K in the median, and nine in ten by under 100."}, "notes": ["BoltzTraP2 interpolated the bands from 278 k-points that symmetry leaves distinct, and misses further points near the edges by about 1 meV.", "The undoped values hang on the gap, and the coefficient above all on the assumption that electrons and holes have the same relaxation time. At 300 K they hold only for a perfect crystal, since a real one's defects can outnumber so few carriers. At 300 K the coefficient can be tens of μV/K off, since the sums count no state over 18 kT from the Fermi level.", "Each mass is that of one parabolic band with as many electrons and the same conductivity or Seebeck coefficient. Those are of the electrons alone, and count the undoped crystal's own among them.", "The values without an axis are for grains of all orientations side by side.", "While one sign of carrier conducts, the coefficient depends on how the relaxation time changes with energy, and not on its length. The second set of values has scattering in proportion to the density of states, which in doped crystals missed measurements by more, nearly always falling short, and sometimes had the wrong sign.", "Doping only moves the Fermi level in the static crystal's bands, which is crude at 10²¹ per cm³. Phonon drag and polarons are left out, and whether the crystal can be so doped or so heated isn't calculated."], "caution": "Some of these results are doubtful; see the notes after them.", "values": {"net_doping_per_cm3": [1e+18, 1e+19, 1e+20, 1e+21], "seebeck_coefficient_microvolt_per_K": {"300 K": [-611, -414, -230, -90], "600 K": [-271, -518, -334, -157], "900 K": [130, -55, -371, -206]}, "seebeck_coefficient_with_scattering_by_density_of_states_microvolt_per_K": {"300 K": [-525, -329, -148, -31], "600 K": [285, -371, -244, -75], "900 K": [293, 262, -196, -123]}, "seebeck_coefficient_by_axis_microvolt_per_K": {"a": {"300 K": [-613, -416, -232, -89], "600 K": [-159, -513, -334, -157], "900 K": [200, 32, -364, -209]}, "c": {"300 K": [-610, -413, -228, -92], "600 K": [-456, -523, -333, -157], "900 K": [-36, -222, -380, -203]}}, "conductivity_over_relaxation_time_1e18_per_ohm_m_s": {"300 K": [0.036, 0.36, 3.5, 32], "600 K": [0.054, 0.28, 2.7, 23], "900 K": [0.6, 0.56, 1.9, 16]}, "conductivity_over_relaxation_time_by_axis_1e18_per_ohm_m_s": {"a": {"300 K": [0.029, 0.29, 2.9, 26], "600 K": [0.051, 0.23, 2.2, 19], "900 K": [0.63, 0.55, 1.6, 13]}, "c": {"300 K": [0.049, 0.49, 4.9, 43], "600 K": [0.062, 0.38, 3.7, 31], "900 K": [0.53, 0.57, 2.5, 22]}}, "undoped_seebeck_coefficient_microvolt_per_K": {"300 K": 173, "600 K": 115, "900 K": 148}, "undoped_seebeck_coefficient_with_scattering_by_density_of_states_microvolt_per_K": {"300 K": 783, "600 K": 410, "900 K": 293}, "undoped_seebeck_coefficient_by_axis_microvolt_per_K": {"a": {"300 K": 376, "600 K": 220, "900 K": 214}, "c": {"300 K": -333, "600 K": -130, "900 K": -14}}, "undoped_conductivity_over_relaxation_time_1e18_per_ohm_m_s": {"300 K": 8.9e-05, "600 K": 0.052, "900 K": 0.61}, "undoped_conductivity_over_relaxation_time_by_axis_1e18_per_ohm_m_s": {"a": {"300 K": 9.6e-05, "600 K": 0.055, "900 K": 0.65}, "c": {"300 K": 7.7e-05, "600 K": 0.047, "900 K": 0.53}}, "undoped_carriers_of_each_sign_per_cm3": {"300 K": 940000000000000.0, "600 K": 6.8e+17, "900 K": 9.6e+18}, "fermi_level_above_the_conduction_band_bottom_eV": {"300 K": [-0.11, -0.05, 0.02, 0.13], "600 K": [-0.28, -0.18, -0.06, 0.08], "900 K": [-0.35, -0.31, -0.17, 0.02]}, "conductivity_mass_in_electron_masses": {"300 K": [0.79, 0.79, 0.8, 0.89], "600 K": [1.0, 1.0, 1.0, 1.2], "900 K": [1.5, 1.5, 1.6, 1.8]}, "seebeck_mass_in_electron_masses": {"300 K": [2.5, 2.5, 2.7, 3.2], "600 K": [3.1, 3.1, 3.1, 3.3], "900 K": [3.3, 3.3, 3.3, 3.4]}, "highest_power_factor_over_relaxation_time_1e10_W_per_m_K2_s": {"300 K": 28, "600 K": 57, "900 K": 68}, "doping_at_that_power_factor_per_cm3": {"300 K": 6e+20, "600 K": 9e+20, "900 K": 1e+21}, "seebeck_coefficient_at_that_power_factor_microvolt_per_K": {"300 K": -119, "600 K": -165, "900 K": -206}, "gap_of_these_bands_eV": 0.53}, "structure": {"cell": {"a": 4.211, "c": 20.565}, "sites": [["Ti", "3a", 0, 0, 0], ["Ti", "3a", 0, 0, 0.4889], ["Ru", "3a", 0, 0, 0.1227], ["Ru", "3a", 0, 0, 0.6173], ["Ru", "3a", 0, 0, 0.8719], ["As", "3a", 0, 0, 0.2523], ["As", "3a", 0, 0, 0.7403]], "relaxed_in": "r²SCAN", "starting_structure": "a calculated one from the Open Quantum Materials Database"}, "ground_state": {"method": "r²SCAN", "program": "dft", "energy_above_hull_meV_per_atom": 29, "magnetic_order": "none"}, "notes_on_the_results": {"notes": ["The undoped crystal's own electrons and holes change the coefficient by 10 μV/K or more up to 10¹⁹ per cm³ at 600 K and up to 10²⁰ at 900 K, and the second set's often at heavier doping and lower temperature too. Those values, of which some even have their sign reversed, hang on the gap, and on giving electrons and holes the same relaxation time. r²SCAN usually makes a gap too narrow. HSE06 gives these bands a gap of 0.86 eV.", "The bands have a gap of 0.53 eV, against a gap of 0.58 eV without spin–orbit coupling.", "Within 0.3 eV of their bottom, the conduction bands have minima at the zone-boundary point k = (0, 0.5, 1) (3 valleys), at Γ (one valley, 0.01 eV higher), at a point near k = (0.2, 0, 0.76) (6 valleys, 0.07 eV higher), at a point near k = (0.39, 0.22, 0.5) (6 valleys, in one spin–orbit branch, 0.21 eV higher) and further off at other points. Here k is in the reciprocal axes of the conventional cell. Valleys with a barrier of under 15 meV between them count as one. Where the coupling parts the spins, a valley that is named for a point may lie beside it.", "The highest power factor is sought among the dopings of 10¹⁷ to 10²¹ per cm³ that give the coefficient the carriers' own sign, and leave the Fermi level within 0.5 eV of the gap. At 900 K it is still rising at one of those limits.", "The remaining notes are on the crystal's structure and ground state.", "At its size, the gap in r²SCAN is typically 20 to 40% too narrow, by our tests, and can be under half the real one."]}, "run_times": {"this_property": ["r²SCAN+SOC single point with band energies, 3 runs (7 atoms, 196 k-points): from 13 s (bands at 48 k-points) to 39 s (bands at 144 k-points) on 16 vCPUs, summing to 66 s.", "BoltzTraP2, band interpolation and Boltzmann transport (7 atoms, 20 bands, 278 irreducible k-points): 12 s on 4 vCPUs (Intel Xeon).", "BoltzTraP2, band interpolation and search for valleys (7 atoms, 20 bands, 278 irreducible k-points): 5 s on 4 vCPUs (Intel Xeon).", "Together these used 19 vCPU-minutes."]}}